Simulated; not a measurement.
{"material": "LaGa₀.₅Lu₀.₅O₃/Ca₀.₅Pb₀.₅ZrO₃ on LaInO₃(001)", "family": "junctions of perovskite oxides", "design": {"substrate": "LaInO3", "face": "001", "first": "LaGa0.5Lu0.5O3", "second": "Ca0.5Pb0.5ZrO3"}, "junction": "LaGa₀.₅Lu₀.₅O₃/Ca₀.₅Pb₀.₅ZrO₃ on LaInO₃(001)", "structure": "perovskite", "substrate": "LaInO₃", "face": "(001)", "method": {"program": "dft", "version": "0.2.0 for most permittivities and relaxations of superlattices", "settings": "PAW at 520 eV. Each layer is relaxed in r²SCAN as a strained bulk crystal. Its band edges are those of a dielectric-dependent hybrid, which is PBE0 with its share of exact exchange set once to the inverse of the layer's electronic permittivity in r²SCAN. r²SCAN adds the shifts from a finer k-mesh and from spin–orbit coupling. The potentials at the atoms of an r²SCAN superlattice line up the two layers, whose middles are held while the interfaces relax, and the barriers are the mean of its two interfaces'."}, "check_against_measurements": {"summary": "The barrier for holes was compared with five measured junctions (Schafranek et al., 2011; Treske et al., 2015; Baniecki et al., 2017; Kim et al., 2019; Hoffmann et al., 2026), which are too few for a verdict. Two of the five are photoemission values that their authors think 0.3 and 0.4 eV too small, and two more junctions were left out since laboratories disagree. Its mean error was 0.58 eV in a value, more than the measured values' mean size of 0.34 eV, and 0.43 eV in a change between two junctions, which beats predicting no change (0.73 eV) only through one of the five. Two barriers calculated as 1.1 eV were measured as 0.16 and 0.30 eV, and one calculated as −0.54 eV as 0.15 eV. HSE06, which hadn't been chosen beforehand, did better on the same five, with 0.37 eV in a value and 0.16 eV in a change. The barrier for electrons did worse than predicting no change, with a mean error of 1.2 eV on six junctions, whose values were derived from valence offsets and gaps, or from tunnelling fits that their authors call underestimates (Kim et al., 2017 and 2019; Cho et al., 2021). Alloys and the gaps are unchecked.", "properties": {"barrier for holes": {"bar": "missed, with too few cases, an error in a change of 0.43 eV, against a bar of 0.35 and 0.73 for predicting no change, and an error in a value of 0.58 eV, against a bar of 0.17", "least_change_taken_as_resolved": "0.75 eV"}}, "failed": {"barrier for electrons": "an error in a change of 0.83 eV, against a bar of 0.13 and 0.27 for predicting no change"}}, "warnings": "An alloy is one small ordered cell, the interfaces are undoped, and the atoms don't vibrate. Whether a layer could be grown, or would relax its strain, separate or take another structure, is untested. Each bulk layer keeps a centre of inversion, so a ferroelectric is calculated unpolarised. The superlattice's free planes can polarise. In five junctions with a titanate, barring their moves in the plane changed the r²SCAN line-up by up to 0.05 eV. Relaxed in the DFT code's r²SCAN, eleven alloys' lattice constants lay from 0.1% below to 0.8% above the interpolated ones, so an alloy's strains can be out by that much. Two B cations in equal amounts are in rock-salt order, whose gap may be far from a random alloy's. The layers share an AO plane at one interface and a BO₂ plane at the other, and the barriers are the mean of the two. Those planes leave no charge even where the cations' valences differ, so any electron gas is left out.", "definitions": "The barrier for electrons is the second layer's conduction edge less the first's, and that for holes is the first's valence edge less the second's. Of the four methods, the last is the result, and the only one that the check against measurements speaks of. The substrate only sets the lattice in the plane. Strain is positive under tension, against a lattice that in an alloy is interpolated linearly between calculated ones.", "barriers_from_the_first_layer_into_the_second_eV": {"r²SCAN": {"electrons": -1.014, "holes": -0.251}, "HSE06": {"electrons": -1.227, "holes": -0.676}, "dielectric-dependent hybrid": {"electrons": -1.305, "holes": -0.752}, "that hybrid with spin–orbit coupling": {"electrons": -1.389, "holes": -0.659}}, "calculated_alignment": "straddling (type I)", "layers": [{"material": "LaGa₀.₅Lu₀.₅O₃", "is_an_ordered_model_of_an_alloy": true, "strains_along_the_cell_vectors_in_the_plane_percent": [2.22, 2.22], "principal_strains_in_the_plane_percent": [2.22, 2.22], "strain_along_the_growth_percent": -1.7, "mean_bonds_A": {"Ga–O": 2.029, "Lu–O": 2.201}, "warning": "The spin–orbit shift of a valence edge with Lu 4f in it is r²SCAN's, and is too large. In LaLuO₃ the DFT code gives 0.21 eV in r²SCAN, and 0.04 eV in the hybrid itself.", "mean_B_O_B_angles_degrees": {"in the plane": 150.3, "across the plane": 146.2}, "electronic_permittivity_r2scan": 4.5, "share_of_exact_exchange": 0.222, "orbitals_of_the_edges_r2scan": {"valence": {"O 2p": 0.816, "Ga 3d": 0.005, "Lu 4f": 0.145, "La 5p": 0.016, "La 5d": 0.008}, "conduction": {"O 2s": 0.022, "O 2p": 0.034, "Ga 4p": 0.018, "Lu 5d": 0.148, "La 5d": 0.302, "La 4f": 0.471}}, "gap_eV": {"r²SCAN": 4.638, "HSE06": 6.027, "dielectric-dependent hybrid": 6.502, "that hybrid with spin–orbit coupling": 6.408}, "structure_before_relaxing_A": {"symbols": ["O", "O", "O", "O", "O", "O", "O", "O", "O", "O", "O", "O", "Ga", "Lu", "Lu", "Ga", "La", "La", "La", "La"], "cell": [[5.839, 0.0, 0.0], [0.0, 5.839, 0.0], [0.0, 0.0, 7.972117]], "positions": [[1.313775, 1.605725, -0.199303], [4.233275, 1.313775, 0.199303], [1.605725, 4.525225, -0.199303], [4.525225, 4.233275, 0.199303], [0.29195, 0.0, 1.993029], [2.62755, 2.9195, 1.993029], [1.313775, 1.605725, 4.185361], [4.233275, 1.313775, 3.786756], [1.605725, 4.525225, 4.185361], [4.525225, 4.233275, 3.786756], [-0.29195, 0.0, 5.979088], [3.21145, 2.9195, 5.979088], [0.0, 0.0, 0.0], [2.9195, 2.9195, 0.0], [0.0, 0.0, 3.986059], [2.9195, 2.9195, 3.986059], [2.9195, 0.0, 1.993029], [0.0, 2.9195, 1.993029], [2.9195, 0.0, 5.979088], [0.0, 2.9195, 5.979088]]}, "structure_after_relaxing_A": {"symbols": ["O", "O", "O", "O", "O", "O", "O", "O", "O", "O", "O", "O", "Ga", "Lu", "Lu", "Ga", "La", "La", "La", "La"], "cell": [[5.839, 0.0, 0.0], [0.0, 5.839, 0.0], [0.009999, 0.0, 7.940812]], "positions": [[1.150169, 1.676534, 7.52933], [4.193032, 1.150673, 0.400504], [1.655968, 4.688327, 7.540308], [4.698831, 4.162466, 0.411482], [0.57525, 0.18296, 1.876238], [2.349249, 3.10246, 2.094168], [1.278532, 1.768827, 4.37091], [4.064669, 1.242966, 3.558924], [1.78433, 4.596034, 4.381888], [4.570468, 4.070173, 3.569902], [5.273749, -0.18296, 6.064574], [3.49975, 2.73654, 5.846644], [0.0, 0.0, -0.0], [2.9195, 2.9195, -0.0], [0.005, 0.0, 3.970406], [2.9245, 2.9195, 3.970406], [2.973655, -0.247277, 1.997036], [-0.049156, 2.672223, 1.97337], [2.875344, 0.247277, 5.943776], [0.059155, 3.166777, 5.967442]]}}, {"material": "Ca₀.₅Pb₀.₅ZrO₃", "is_an_ordered_model_of_an_alloy": true, "strains_along_the_cell_vectors_in_the_plane_percent": [1.41, 1.41], "principal_strains_in_the_plane_percent": [1.41, 1.41], "strain_along_the_growth_percent": -0.95, "mean_bonds_A": {"Zr–O": 2.114}, "mean_B_O_B_angles_degrees": {"in the plane": 152.8, "across the plane": 148.8}, "electronic_permittivity_r2scan": 5.03, "share_of_exact_exchange": 0.199, "orbitals_of_the_edges_r2scan": {"valence": {"O 2p": 0.758, "Pb 6s": 0.23, "Pb 6p": 0.007}, "conduction": {"O 2s": 0.005, "O 2p": 0.012, "Zr 4d": 0.939, "Pb 6p": 0.039}}, "gap_eV": {"r²SCAN": 3.373, "HSE06": 4.124, "dielectric-dependent hybrid": 4.445, "that hybrid with spin–orbit coupling": 4.36}, "structure_before_relaxing_A": {"symbols": ["O", "O", "O", "O", "O", "O", "O", "O", "O", "O", "O", "O", "Zr", "Zr", "Zr", "Zr", "Ca", "Pb", "Ca", "Pb"], "cell": [[5.839, 0.0, 0.0], [0.0, 5.839, 0.0], [0.0, 0.0, 8.076025]], "positions": [[1.313775, 1.605725, -0.201877], [4.233275, 1.313775, 0.201877], [1.605725, 4.525225, -0.201877], [4.525225, 4.233275, 0.201877], [0.291984, 0.0, 2.019006], [2.627516, 2.9195, 2.019006], [1.313775, 1.605725, 4.23989], [4.233275, 1.313775, 3.836136], [1.605725, 4.525225, 4.23989], [4.525225, 4.233275, 3.836136], [-0.291984, 0.0, 6.057019], [3.211484, 2.9195, 6.057019], [0.0, 0.0, 0.0], [2.9195, 2.9195, 0.0], [0.0, 0.0, 4.038013], [2.9195, 2.9195, 4.038013], [2.9195, 0.0, 2.019006], [0.0, 2.9195, 2.019006], [2.9195, 0.0, 6.057019], [0.0, 2.9195, 6.057019]]}, "structure_after_relaxing_A": {"symbols": ["O", "O", "O", "O", "O", "O", "O", "O", "O", "O", "O", "O", "Zr", "Zr", "Zr", "Zr", "Ca", "Pb", "Ca", "Pb"], "cell": [[5.839, 0.0, 0.0], [0.0, 5.839, 0.0], [0.0, 0.0, 8.06629]], "positions": [[1.28372, 1.63489, 7.6883], [4.134759, 1.219759, 0.426623], [1.704241, 4.619241, 7.639667], [4.55528, 4.20411, 0.37799], [0.595732, 0.018586, 2.016572], [2.451862, 3.170821, 2.016572], [1.28372, 1.63489, 4.411134], [4.134759, 1.219759, 3.606522], [1.704241, 4.619241, 4.459767], [4.55528, 4.20411, 3.655155], [5.243268, -0.018586, 6.049717], [3.387138, 2.668179, 6.049717], [0.0, 0.0, -0.0], [2.9195, 2.9195, -0.0], [0.0, 0.0, 4.033145], [2.9195, 2.9195, 4.033145], [2.977854, -0.232315, 2.016572], [-0.095897, 2.803219, 2.016572], [2.861146, 0.232315, 6.049717], [0.095897, 3.035781, 6.049717]]}}], "superlattice": {"thicknesses_A": {"Ca₀.₅Pb₀.₅ZrO₃": 22.2, "LaGa₀.₅Lu₀.₅O₃": 25.8}, "atoms_held": [1, 3, 6, 8, 11, 14, 17, 20, 23, 26, 29, 31, 34, 36, 39, 42, 45, 48, 51, 53, 56, 59, 63, 66, 70, 73, 76, 79, 82, 85, 89, 92, 95, 98, 102, 105, 108, 111, 115, 118], "structure_before_relaxing_A": {"symbols": ["O", "O", "O", "O", "O", "O", "O", "O", "O", "O", "O", "O", "O", "O", "O", "O", "O", "O", "O", "O", "O", "O", "O", "O", "O", "O", "O", "O", "O", "O", "O", "O", "O", "Zr", "Zr", "Zr", "Zr", "Zr", "Zr", "Zr", "Zr", "Zr", "Zr", "Zr", "Ca", "Ca", "Ca", "Pb", "Pb", "Pb", "Ca", "Ca", "Pb", "Pb", "Pb", "O", "O", "O", "O", "O", "O", "O", "O", "O", "O", "O", "O", "O", "O", "O", "O", "O", "O", "O", "O", "O", "O", "O", "O", "O", "O", "O", "O", "O", "O", "O", "O", "O", "O", "O", "O", "O", "O", "O", "Ga", "Ga", "Ga", "Lu", "Lu", "Lu", "Lu", "Lu", "Lu", "Lu", "Ga", "Ga", "Ga", "La", "La", "La", "La", "La", "La", "La", "La", "La", "La", "La", "La", "La"], "cell": [[5.839, 0.0, 0.0], [0.0, 5.839, 0.0], [0.032497, 0.0, 47.989936]], "positions": [[1.316217, 1.63489, 47.611947], [1.28372, 1.63489, 7.6883], [1.28372, 1.63489, 15.75459], [4.134759, 1.219759, 8.492913], [4.134759, 1.219759, 16.559203], [1.736738, 4.619241, 47.563314], [1.704241, 4.619241, 7.639667], [1.704241, 4.619241, 15.705957], [4.55528, 4.20411, 8.44428], [4.55528, 4.20411, 16.51057], [0.595732, 0.018586, 2.016572], [0.595732, 0.018586, 10.082862], [0.595732, 0.018586, 18.149152], [2.451862, 3.170821, 2.016572], [2.451862, 3.170821, 10.082862], [2.451862, 3.170821, 18.149152], [1.28372, 1.63489, 4.411134], [1.28372, 1.63489, 12.477424], [1.28372, 1.63489, 20.543714], [4.134759, 1.219759, 3.606522], [4.134759, 1.219759, 11.672812], [4.134759, 1.219759, 19.739102], [1.704241, 4.619241, 4.459767], [1.704241, 4.619241, 12.526057], [1.704241, 4.619241, 20.592347], [4.55528, 4.20411, 3.655155], [4.55528, 4.20411, 11.721445], [4.55528, 4.20411, 19.787735], [5.243268, 5.820414, 6.049717], [5.243268, 5.820414, 14.116007], [3.387138, 2.668179, 6.049717], [3.387138, 2.668179, 14.116007], [3.387138, 2.668179, 22.182297], [0.0, 0.0, 0.0], [5.839, 0.0, 8.06629], [5.839, 0.0, 16.13258], [2.9195, 2.9195, 8.06629], [2.9195, 2.9195, 16.13258], [5.839, 0.0, 4.033145], [5.839, 0.0, 12.099435], [5.839, 0.0, 20.165725], [2.9195, 2.9195, 4.033145], [2.9195, 2.9195, 12.099435], [2.9195, 2.9195, 20.165725], [2.977854, 5.606685, 2.016572], [2.977854, 5.606685, 10.082862], [2.977854, 5.606685, 18.149152], [5.743103, 2.803219, 2.016572], [5.743103, 2.803219, 10.082862], [5.743103, 2.803219, 18.149152], [2.861146, 0.232315, 6.049717], [2.861146, 0.232315, 14.116007], [0.095897, 3.035781, 6.049717], [0.095897, 3.035781, 14.116007], [0.095897, 3.035781, 22.182297], [1.14267, 1.676534, 23.756018], [1.152669, 1.676534, 31.69683], [1.162668, 1.676534, 39.637642], [4.195532, 1.150673, 24.568004], [4.205531, 1.150673, 32.508816], [4.21553, 1.150673, 40.449628], [4.193032, 1.150673, 0.400504], [1.648469, 4.688327, 23.766996], [1.658468, 4.688327, 31.707808], [1.668467, 4.688327, 39.64862], [4.701331, 4.162466, 24.578983], [4.71133, 4.162466, 32.519795], [4.721329, 4.162466, 40.460606], [4.698831, 4.162466, 0.411482], [0.57775, 0.18296, 26.043738], [0.587749, 0.18296, 33.98455], [0.597748, 0.18296, 41.925362], [2.351749, 3.10246, 26.261668], [2.361748, 3.10246, 34.20248], [2.371747, 3.10246, 42.143292], [1.281032, 1.768827, 28.53841], [1.291031, 1.768827, 36.479222], [1.30103, 1.768827, 44.420034], [4.067169, 1.242966, 27.726424], [4.077168, 1.242966, 35.667236], [4.087167, 1.242966, 43.608048], [1.78683, 4.596034, 28.549388], [1.796829, 4.596034, 36.4902], [1.806828, 4.596034, 44.431012], [4.572968, 4.070173, 27.737402], [4.582967, 4.070173, 35.678214], [4.592966, 4.070173, 43.619027], [5.26625, 5.65604, 22.291263], [5.276249, 5.65604, 30.232074], [5.286248, 5.65604, 38.172887], [5.296247, 5.65604, 46.113698], [3.50225, 2.73654, 30.014144], [3.512249, 2.73654, 37.954956], [3.522248, 2.73654, 45.895768], [5.8415, 0.0, 24.1675], [5.851499, 0.0, 32.108312], [5.861498, 0.0, 40.049125], [2.922, 2.9195, 24.1675], [2.931999, 2.9195, 32.108312], [2.941998, 2.9195, 40.049125], [2.9195, 2.9195, 0.0], [5.8465, 0.0, 28.137906], [5.856499, 0.0, 36.078718], [5.866498, 0.0, 44.01953], [2.927, 2.9195, 28.137906], [2.936999, 2.9195, 36.078718], [2.946998, 2.9195, 44.01953], [2.976155, 5.591723, 26.164536], [2.986154, 5.591723, 34.105348], [2.996153, 5.591723, 42.04616], [5.792344, 2.672223, 26.140871], [5.802343, 2.672223, 34.081682], [5.812342, 2.672223, 42.022494], [2.867845, 0.247277, 22.170464], [2.877844, 0.247277, 30.111277], [2.887843, 0.247277, 38.052088], [2.897842, 0.247277, 45.992901], [0.061655, 3.166777, 30.134942], [0.071654, 3.166777, 38.075754], [0.081653, 3.166777, 46.016566]]}, "structure_after_relaxing_A": {"symbols": ["O", "O", "O", "O", "O", "O", "O", "O", "O", "O", "O", "O", "O", "O", "O", "O", "O", "O", "O", "O", "O", "O", "O", "O", "O", "O", "O", "O", "O", "O", "O", "O", "O", "Zr", "Zr", "Zr", "Zr", "Zr", "Zr", "Zr", "Zr", "Zr", "Zr", "Zr", "Ca", "Ca", "Ca", "Pb", "Pb", "Pb", "Ca", "Ca", "Pb", "Pb", "Pb", "O", "O", "O", "O", "O", "O", "O", "O", "O", "O", "O", "O", "O", "O", "O", "O", "O", "O", "O", "O", "O", "O", "O", "O", "O", "O", "O", "O", "O", "O", "O", "O", "O", "O", "O", "O", "O", "O", "O", "Ga", "Ga", "Ga", "Lu", "Lu", "Lu", "Lu", "Lu", "Lu", "Lu", "Ga", "Ga", "Ga", "La", "La", "La", "La", "La", "La", "La", "La", "La", "La", "La", "La", "La"], "cell": [[5.839, 0.0, 0.0], [0.0, 5.839, 0.0], [0.032497, 0.0, 47.989936]], "positions": [[1.179319, 1.624049, 47.481389], [1.28372, 1.63489, 7.6883], [1.281592, 1.636009, 15.750755], [4.134759, 1.219759, 8.492913], [4.132411, 1.216763, 16.557892], [1.643596, 4.601115, 47.452365], [1.704241, 4.619241, 7.639667], [1.706826, 4.62127, 15.696941], [4.55528, 4.20411, 8.44428], [4.562012, 4.19654, 16.504933], [0.591792, -0.035288, 2.046671], [0.595732, 0.018586, 10.082862], [0.594389, 0.004853, 18.142558], [2.42591, 3.247159, 2.088325], [2.451862, 3.170821, 10.082862], [2.429291, 3.169008, 18.122344], [1.299648, 1.632194, 4.43318], [1.28372, 1.63489, 12.477424], [1.319677, 1.599452, 20.534649], [4.115437, 1.205485, 3.658801], [4.134759, 1.219759, 11.672812], [4.126513, 1.194032, 19.758764], [1.710102, 4.636992, 4.497183], [1.704241, 4.619241, 12.526057], [1.729927, 4.632303, 20.552477], [4.57661, 4.207629, 3.672697], [4.55528, 4.20411, 11.721445], [4.530252, 4.228002, 19.755351], [5.234106, 5.806744, 6.064112], [5.243268, 5.820414, 14.116007], [3.403323, 2.681812, 6.069922], [3.387138, 2.668179, 14.116007], [3.401895, 2.688975, 22.110062], [-0.043561, 0.00421, 0.066429], [5.839, 0.0, 8.06629], [5.841414, 0.00379, 16.130997], [2.9195, 2.9195, 8.06629], [2.922244, 2.918076, 16.120581], [5.834523, 0.025724, 4.070634], [5.839, 0.0, 12.099435], [5.838442, 0.002275, 20.162331], [2.934015, 2.922849, 4.054641], [2.9195, 2.9195, 12.099435], [2.911098, 2.91612, 20.129248], [2.940397, 5.605837, 2.152046], [2.977854, 5.606685, 10.082862], [2.977546, 5.600689, 18.143383], [5.819712, 2.892098, 2.04308], [5.743103, 2.803219, 10.082862], [5.74781, 2.827155, 18.141892], [2.861124, 0.241645, 6.067165], [2.861146, 0.232315, 14.116007], [0.106768, 3.064666, 6.063872], [0.095897, 3.035781, 14.116007], [0.054852, 3.050691, 22.332029], [1.198024, 1.621291, 23.850961], [1.152669, 1.676534, 31.69683], [1.158869, 1.673999, 39.627251], [4.219229, 1.162176, 24.572937], [4.205531, 1.150673, 32.508816], [4.206179, 1.139588, 40.427833], [3.981829, 0.963304, 0.368365], [1.70019, 4.730516, 23.837657], [1.658468, 4.688327, 31.707808], [1.668946, 4.682009, 39.637238], [4.702187, 4.213714, 24.568455], [4.71133, 4.162466, 32.519795], [4.718616, 4.15221, 40.44022], [4.766036, 4.008791, 0.270961], [0.569422, 0.176418, 26.074749], [0.587749, 0.18296, 33.98455], [0.592088, 0.16953, 41.884729], [2.359437, 3.10619, 26.284633], [2.361748, 3.10246, 34.20248], [2.365559, 3.08817, 42.119664], [1.278385, 1.774865, 28.542608], [1.291031, 1.768827, 36.479222], [1.305365, 1.729445, 44.370868], [4.069805, 1.249075, 27.738248], [4.077168, 1.242966, 35.667236], [4.088926, 1.234894, 43.56143], [1.791803, 4.602318, 28.561062], [1.796829, 4.596034, 36.4902], [1.779473, 4.563109, 44.380575], [4.58131, 4.065654, 27.748754], [4.582967, 4.070173, 35.678214], [4.584262, 4.049548, 43.582177], [5.319827, 5.80106, 22.203872], [5.2724, 5.655681, 30.241932], [5.286248, 5.65604, 38.172887], [5.241164, 5.640918, 46.026186], [3.502967, 2.738539, 30.020783], [3.512249, 2.73654, 37.954956], [3.519492, 2.704966, 45.874016], [5.857468, -0.005108, 24.175366], [5.851499, 0.0, 32.108312], [5.856141, -0.006307, 40.028859], [2.931957, 2.925111, 24.2027], [2.931999, 2.9195, 32.108312], [2.939947, 2.912432, 40.036054], [2.914693, 2.892263, 0.017263], [5.843435, -0.0, 28.151461], [5.856499, 0.0, 36.078718], [5.856496, -0.018095, 43.956893], [2.93302, 2.926594, 28.151963], [2.936999, 2.9195, 36.078718], [2.94592, 2.898847, 43.991936], [2.963371, 5.611956, 26.177585], [2.986154, 5.591723, 34.105348], [2.985644, 5.579163, 42.016142], [5.803022, 2.670628, 26.155679], [5.802343, 2.672223, 34.081682], [5.812594, 2.660544, 41.988821], [2.882463, 0.204812, 22.240959], [2.877499, 0.250096, 30.118786], [2.887843, 0.247277, 38.052088], [2.878109, 0.23234, 45.946999], [0.061989, 3.168581, 30.138661], [0.071654, 3.166777, 38.075754], [0.077191, 3.151929, 45.932241]]}}, "run_times": ["r²SCAN relaxation of a strained layer in the DFT code, 4 runs (20 atoms): 39 to 111 s each on 16 vCPUs (AMD EPYC).", "r²SCAN bands and permittivity of a strained layer in the DFT code, 2 runs (20 atoms): 192 to 329 s each on 16 vCPUs (Intel Xeon).", "r²SCAN, HSE06, dielectric-dependent hybrid and spin–orbit levels of a strained layer in the DFT code, 2 runs (20 atoms): 263 to 321 s each on 16 vCPUs (Intel Xeon).", "r²SCAN relaxation of the superlattice (120 atoms): 268 s on 16 vCPUs (AMD EPYC)."]}